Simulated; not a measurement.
{"formula": "Sr4HgTl3", "space_group": "I4/mmm", "property": "Bader charges", "method": {"name": "r²SCAN, with Bader's analysis of the density", "program": "our DFT code", "known_error": "In our tests on over 100 crystals, our DFT code's and VASP's mean charges of an element differed by 0.01 e in the median, and by about 0.3 e at most, in perchlorates, where our DFT code's match a calculation with all the electrons."}, "notes": ["Sites are numbered by element in the order of the structure's list, and are given only where an element's atoms differ by 0.05 e or more.", "A Bader charge is not an oxidation state: in a salt it's usually smaller, and in an alloy it also counts how the atoms share the space.", "Our own script averages the atoms' charges, and gives any maximum of the density on a bond between two like atoms of a non-metal or metalloid to those atoms.", "Electrons between the atoms, as in an electride, count as an atom's unless the density has a maximum there.", "The values leave out spin–orbit coupling."], "values": {"mean_charges_e": {"Sr": 1.3, "Hg": -1.23, "Tl": -1.33}, "charges_of_unlike_sites_e": {"Tl1": -1.4, "Tl2": -1.29}, "mean_basin_volumes_Å3": {"Sr": 21.9, "Hg": 41.7, "Tl": 45.1}}, "structure": {"cell": {"a": 5.745, "c": 16.037}, "sites": [["Sr", "8g", 0, 0.5, 0.1224], ["Hg", "2a", 0, 0, 0], ["Tl", "2b", 0, 0, 0.5], ["Tl", "4e", 0, 0, 0.2513]], "relaxed_in": "r²SCAN", "starting_structure": "a calculated one from the Alexandria database"}, "ground_state": {"method": "r²SCAN", "program": "our DFT code", "energy_above_hull_meV_per_atom": 0, "magnetic_order": "none"}, "run_times": {"this_property": ["Our DFT code, r²SCAN single point with Bader charges (8 atoms, 392 k-points): 37 s on 4 vCPUs (Intel Xeon)."]}}